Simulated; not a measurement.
{"formula": "Mg3Cu2", "space_group": "P4/mbm", "property": "orbital make-up of the electronic states", "method": {"name": "r²SCAN, with Löwdin's projections of the states", "program": "our DFT code", "known_error": "In our tests on 61 crystals, our DFT code and VASP agreed within 0.05 eV on a centre and 1 point on a share nine times in ten, but another choice of orbitals often changes a share by 10 to 60% of itself, and typically moves a centre by 0.1 eV, or by 0.3 for an early metal's d and 0.7 for a metal's p."}, "notes": ["Our DFT code projects the states on free atoms' orbitals, made orthogonal by Löwdin's method, and our own script averages over energy, so counts and shares are approximate.", "A shell's centre is the mean energy of the middle 80% of its filled states, over all its element's atoms, and its marks are the means around their 10% and 90% points. Its count includes its share of the bonds, so a formally empty shell has one too.", "Energies are from the Fermi level, and states are counted down to −12 eV. A shell may have gaps between its marks, so its centre is a mean and needn't be a level. Weight in a distant band can pull a mark far out, and the centre too.", "Densities of states are of both spins, and are converged to about 5%, except beside narrow peaks and in dips. Those at the Fermi level are averaged over about 0.1 eV, so beside a steep edge they take in its tail."], "caution": "Some of these results are doubtful; see the notes after them.", "structure": {"cell": {"a": 7.243, "c": 3.223}, "sites": [["Mg", "2a", 0, 0, 0], ["Mg", "4h", 0.1649, 0.6649, 0.5], ["Cu", "4g", 0.3733, 0.8733, 0]], "relaxed_in": "r²SCAN", "starting_structure": "a calculated one from the Alexandria database"}, "values": {"filled_shells": {"Cu 3d": {"electrons_per_atom": 9.9, "centre_eV": -3.21, "lower_mark_eV": -3.8, "upper_mark_eV": -2.6}}, "states_at_the_fermi_level_per_eV_per_atom": 0.26, "mean_states_per_eV_per_atom_in_ranges_from_the_fermi_level": {"−1.5 to 0 eV": 0.34, "−0.3 to 0 eV": 0.27, "0 to 0.3 eV": 0.26, "0 to 1.5 eV": 0.3}, "shares_at_the_fermi_level_percent": {"Cu 3d": 6, "the rest": 94}, "states_at_the_fermi_level_per_eV_per_atom_of_its_element": {"Cu 3d": 0.041}}, "ground_state": {"method": "r²SCAN", "program": "our DFT code", "energy_above_hull_meV_per_atom": 54, "magnetic_order": "none"}, "notes_on_the_results": {"notes": ["Within 1.5 eV of the Fermi level the density of states, per eV and atom and averaged over about 0.1 eV, is highest (0.40) at −0.70 eV. Within 1.5 eV of the Fermi level it is lowest (0.25) at +0.50 eV.", "The rest of the states lies in shells that aren't named, such as most elements' outer s, or in no orbital, as between the atoms. At the Fermi level it is so large that the named shells are a poor description. Most metals' empty p shells aren't projected on, so their neighbours' counts and shares take in part of that weight."]}, "run_times": {"this_property": ["Our DFT code, r²SCAN single point with density of states (10 atoms, 275 k-points, 1,620-point k-mesh for the density of states): 14 s on 16 vCPUs (AMD EPYC)."]}}